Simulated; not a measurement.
{"formula": "Ge2VO6", "space_group": "P2_1/c", "property": "electric field gradients and quadrupole couplings", "method": {"name": "r²SCAN+U (U = 1 eV on V)", "program": "dft", "known_error": "In our tests on 74 crystals, none a known magnet or with a U, 83 quadrupole couplings lay typically 10% from the measured ones, but small ones can be far off, and in four salts with nearly degenerate d orbitals Fe's Mössbauer splittings were mostly 1.6 to 3 times too large."}, "notes": ["The gradients are for atoms at rest. Vzz is the tensor's principal value of largest size. A coupling is the size of eQVzz/h, for the isotope's tabulated quadrupole moment Q (Stone, IAEA, INDC(NDS)-0833, 2021). A site's number counts its element's sites in the structure's order.", "The gradients are those of the magnetic state, whose order, uneven filling of the orbitals or slight distortion can give a site a gradient or an asymmetry that the structure's symmetry forbids. Where it makes a site's atoms differ, the largest is given. An NQR line leaves out the hyperfine field of that order, which would split it.", "The remaining notes are on the crystal's structure and ground state.", "r²SCAN+U can choose the wrong magnetic order, or give one to a crystal that really has none.", "A U can give moments to a compound with one d electron that really has none, as it does the metal SrVO₃, and VO₂, whose ions really pair."], "caution": "Some of these results are doubtful; see the notes after them.", "values": {"sites": {"Ge1": {"Vzz_1e21_V_per_m2": 4.14, "asymmetry": 0.47, "isotope": "73Ge", "quadrupole_coupling_size_MHz": 19.6, "highest_NQR_line_MHz": 3.21}, "Ge2": {"Vzz_1e21_V_per_m2": 4.18, "asymmetry": 0.38, "isotope": "73Ge", "quadrupole_coupling_size_MHz": 19.8, "highest_NQR_line_MHz": 3.26}, "V": {"Vzz_1e21_V_per_m2": 8.94, "asymmetry": 0.4, "Vzz_axis": "at 23° to its shortest bond (to O)", "isotope": "51V", "quadrupole_coupling_size_MHz": 11.2, "highest_NQR_line_MHz": 2.37}, "O1": {"Vzz_1e21_V_per_m2": 9.07, "asymmetry": 0.08, "isotope": "17O", "quadrupole_coupling_size_MHz": 5.62, "highest_NQR_line_MHz": 1.68}, "O2": {"Vzz_1e21_V_per_m2": 12.3, "asymmetry": 0.54, "isotope": "17O", "quadrupole_coupling_size_MHz": 7.6, "highest_NQR_line_MHz": 2.17}, "O3": {"Vzz_1e21_V_per_m2": 9.02, "asymmetry": 0.84, "isotope": "17O", "quadrupole_coupling_size_MHz": 5.58, "highest_NQR_line_MHz": 1.52}, "O4": {"Vzz_1e21_V_per_m2": 7.44, "asymmetry": 0.85, "isotope": "17O", "quadrupole_coupling_size_MHz": 4.6, "highest_NQR_line_MHz": 1.25}, "O5": {"Vzz_1e21_V_per_m2": 12.4, "asymmetry": 0.64, "isotope": "17O", "quadrupole_coupling_size_MHz": 7.68, "highest_NQR_line_MHz": 2.16}, "O6": {"Vzz_1e21_V_per_m2": 10.1, "asymmetry": 0.38, "isotope": "17O", "quadrupole_coupling_size_MHz": 6.25, "highest_NQR_line_MHz": 1.83}}}, "structure": {"cell": {"a": 9.551, "b": 8.734, "c": 5.505, "beta": 103.31}, "sites": [["Ge", "4e", 0.0431, 0.164, 0.286], ["Ge", "4e", 0.4528, 0.1594, 0.6833], ["V", "4e", 0.2496, 0.6504, 0.9988], ["O", "4e", 0.1122, 0.5212, 0.8649], ["O", "4e", 0.1114, 0.2113, 0.0305], ["O", "4e", 0.1452, 0.6737, 0.2857], ["O", "4e", 0.3562, 0.68, 0.7452], ["O", "4e", 0.3788, 0.2445, 0.3986], ["O", "4e", 0.3956, 0.529, 0.181]], "relaxed_in": "r²SCAN+U (U = 1 eV on V)", "starting_structure": "a calculated one from the Alexandria database"}, "ground_state": {"method": "r²SCAN+U", "program": "dft", "energy_above_hull_meV_per_atom": 95, "magnetic_order": "ferromagnetic", "kind_of_order_is_decided_in_this_method": false}, "notes_on_the_results": {"notes": ["By Löwdin's projections, V's d orbitals hold 3.09 electrons, and dxy + dx²−y² − (dxz + dyz)/2 − dz² is +0.59, with z along the axis of Vzz. These counts move charge from anions to cations, so they compare only between sites with like neighbours, and to about 0.03 electron. A positive imbalance makes Vzz more positive, but uneven p orbitals, which aren't counted, often outweigh it.", "Where the asymmetry is near 1, Vzz's sign and axis say little.", "The remaining notes are on the crystal's structure and ground state.", "The crystal lies 95 meV per atom above another structure of this formula, one from our own calculations in space group P4_2/mnm.", "The magnetic order is undecided, since the lowest states are too close to rank with confidence.", "The gap depends on the order: in r²SCAN+U and on the same k-points, another state, with opposed spins and no net moment, has a gap that is 0.11 eV wider.", "The electrons with a U may settle in several states, and this is the lowest that a search found in this cell."]}, "run_times": {"this_property": ["r²SCAN+U single point with electric field gradients (36 atoms, 96 k-points, spin-polarised): 70 s on 16 vCPUs (AMD EPYC).", "r²SCAN+U single point (36 atoms, 96 k-points, spin-polarised): 1.8 min on 16 vCPUs (AMD EPYC).", "Together these used 47 vCPU-minutes."]}}